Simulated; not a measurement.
{"formula": "C12H14AgN7O3", "space_group": "C2/c", "property": "orbital make-up of the electronic states", "method": {"name": "r²SCAN+rVV10, with Löwdin's projections of the states", "program": "our DFT code", "known_error": "In our tests on 61 crystals, our DFT code and VASP agreed within 0.05 eV on a centre and 1 point on a share nine times in ten, but another choice of orbitals often changes a share by 10 to 60% of itself, and typically moves a centre by 0.1 eV, or by 0.3 for an early metal's d and 0.7 for a metal's p."}, "notes": ["Our DFT code projects the states on free atoms' orbitals, made orthogonal by Löwdin's method, and our own script averages over energy, so counts and shares are approximate.", "A shell's centre is the mean energy of the middle 80% of its filled states, over all its element's atoms, and its marks are the means around their 10% and 90% points. Its count includes its share of the bonds, so a formally empty shell has one too.", "What a shell has below the lowest energy that is counted, as in the 2s bands of N, O and F, is left out, so its count can be short.", "Energies are from the valence-band top, and states are counted down to −12 eV. A shell may have gaps between its marks, so its centre is a mean and needn't be a level. Weight in a distant band can pull a mark far out, and the centre too.", "The shares of the highest filled and the lowest empty state are means over any states that are degenerate with them. Those within 0.3 eV can differ, since a flatter band nearby can outweigh that state.", "The rest of the states lies in shells that aren't named, such as most elements' outer s, or in no orbital, as between the atoms. Most metals' empty p shells aren't projected on, so their neighbours' counts and shares take in part of that weight.", "The remaining notes are on the crystal's structure and ground state.", "r²SCAN+rVV10 puts Cu's and Ag's filled d levels too high, so such a compound's gap is typically 0.6 to 1.1 eV too narrow, and can close."], "values": {"filled_shells": {"Ag 4d": {"electrons_per_atom": 9.8, "centre_eV": -2.26, "lower_mark_eV": -4.0, "upper_mark_eV": -1.0}, "C 2p": {"electrons_per_atom": 2.6, "centre_eV": -5.96, "lower_mark_eV": -9.5, "upper_mark_eV": -2.1}, "O 2p": {"electrons_per_atom": 4.5, "centre_eV": -3.64, "lower_mark_eV": -8.7, "upper_mark_eV": -0.9}, "N 2p": {"electrons_per_atom": 3.1, "centre_eV": -5.23, "lower_mark_eV": -9.3, "upper_mark_eV": -1.1}, "H 1s": {"electrons_per_atom": 0.7, "centre_eV": -6.2, "lower_mark_eV": -9.9, "upper_mark_eV": -3.1}}, "shares_within_0.3_eV_of_the_valence_band_top_percent": {"N 2p": 45, "C 2p": 22, "Ag 4d": 18, "H 1s": 8, "O 2p": 1, "the rest": 6}, "shares_within_0.3_eV_of_the_conduction_band_bottom_percent": {"N 2p": 51, "C 2p": 42, "Ag 4d": 1, "H 1s": 1, "the rest": 5}, "shares_of_the_highest_filled_state_percent": {"N 2p": 49, "C 2p": 20, "Ag 4d": 18, "H 1s": 8, "the rest": 6}, "shares_of_the_lowest_empty_state_percent": {"N 2p": 52, "C 2p": 41, "H 1s": 1, "Ag 4d": 1, "the rest": 6}}, "structure": {"cell": {"a": 12.222, "b": 10.738, "c": 10.749, "beta": 108.69}, "sites": [["Ag", "4e", 0, 0.2023, 0.25], ["C", "8f", 0.0923, 0.2268, 0.0132], ["C", "8f", 0.1295, 0.0335, 0.1097], ["C", "8f", 0.1352, 0.1854, 0.9157], ["C", "8f", 0.1698, 0.0081, 0.5077], ["C", "8f", 0.2019, 0.2175, 0.6019], ["C", "8f", 0.2005, 0.3495, 0.5518], ["O", "4e", 0, 0.6049, 0.25], ["O", "8f", 0.0699, 0.4296, 0.208], ["N", "4e", 0, 0.489, 0.25], ["N", "8f", 0.0904, 0.1493, 0.1103], ["N", "8f", 0.1734, 0.0703, 0.9119], ["N", "8f", 0.204, 0.1288, 0.5], ["H", "8f", 0.0629, 0.3214, 0.0163], ["H", "8f", 0.1324, 0.024, 0.6935], ["H", "8f", 0.1383, 0.2491, 0.8386], ["H", "8f", 0.1228, 0.2046, 0.6266], ["H", "8f", 0.1186, 0.3656, 0.4723], ["H", "8f", 0.2052, 0.4155, 0.6301], ["H", "8f", 0.2238, 0.2976, 0.3094]], "relaxed_in": "r²SCAN+rVV10", "starting_structure": "a measured one from the Crystallography Open Database"}, "ground_state": {"method": "r²SCAN+rVV10", "program": "our DFT code", "energy_above_hull_meV_per_atom": 342, "magnetic_order": "none"}, "run_times": {"this_property": ["Our DFT code, r²SCAN+rVV10 single point with density of states (74 atoms, 48 k-points, 294-point k-mesh for the density of states): 1.7 min on 16 vCPUs (AMD EPYC)."]}}